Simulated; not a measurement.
{"formula": "Y3Pd2Ag", "space_group": "P4/mmm", "property": "electric field gradients and quadrupole couplings", "method": {"name": "r²SCAN", "program": "our DFT code", "known_error": "In our tests on 74 crystals, 83 quadrupole couplings of various elements lay typically 10% from the measured ones, and within 25% four times in five, though small ones can be far off."}, "notes": ["The gradients are for atoms at rest. Vzz is the tensor's principal value of largest size. A coupling is the size of eQVzz/h, for the isotope's tabulated quadrupole moment Q (Stone, IAEA, INDC(NDS)-0833, 2021). A site's number counts its element's sites in the structure's order.", "The gradient at Pd is what is left of large parts that cancel. In our repeats of gradients over 0.3 × 10²¹ V/m² that passed our other checks, our DFT code's and VASP's sizes differed by over a quarter at 3 of 36 sites of Pd and 12 of 55 of Pt."], "caution": "Some of these results are doubtful; see the notes after them.", "structure": {"cell": {"a": 3.53, "c": 10.693}, "sites": [["Y", "1a", 0, 0, 0], ["Y", "2g", 0, 0, 0.3227], ["Pd", "2h", 0.5, 0.5, 0.1629], ["Ag", "1d", 0.5, 0.5, 0.5]], "relaxed_in": "r²SCAN", "starting_structure": "a calculated one from the Alexandria database"}, "values": {"sites": {"Y1": {"Vzz_1e21_V_per_m2": 1.36, "asymmetry": 0.0}, "Y2": {"Vzz_1e21_V_per_m2": -0.62, "asymmetry": 0.0}, "Pd": {"Vzz_1e21_V_per_m2": -0.9, "asymmetry": 0.0, "Vzz_axis": "along c", "isotope": "105Pd", "quadrupole_coupling_size_MHz": 14.4, "highest_NQR_line_MHz": 4.31}, "Ag": {"Vzz_1e21_V_per_m2": 1.47, "asymmetry": 0.0}}}, "ground_state": {"method": "r²SCAN", "program": "our DFT code", "energy_above_hull_meV_per_atom": 24, "magnetic_order": "none"}, "notes_on_the_results": {"notes": ["By Löwdin's projections, Pd's d orbitals hold 9.32 electrons, and dxy + dx²−y² − (dxz + dyz)/2 − dz² is +0.01, with z along the axis of Vzz. These counts move charge from anions to cations, so they compare only between sites with like neighbours, and to about 0.03 electron. A positive imbalance makes Vzz more positive, but uneven p orbitals, which aren't counted, often outweigh it.", "At Y1, Y2 and Ag, a coarser mesh of k-points may change the gradient by up to a quarter, or by 0.04 × 10²¹ V/m² where it is small."]}, "run_times": {"this_property": ["Our DFT code, r²SCAN single point with electric field gradients (6 atoms, 2,890 k-points): 9 s on 16 vCPUs (AMD EPYC).", "Our DFT code, r²SCAN single point with electric field gradients (6 atoms, 1,296 k-points): 17 s on 4 vCPUs (AMD EPYC).", "Our DFT code, r²SCAN single point (6 atoms, 726 k-points): 15 s on 4 vCPUs (AMD EPYC).", "Together these used 4.5 vCPU-minutes."]}}